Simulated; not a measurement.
{"formula": "Nb2OsB2", "space_group": "P4/mnc", "property": "optical response and colour of a metal", "method": {"name": "r²SCAN", "program": "dft", "known_error": "In our tests on 21 metals, its reflectance near 633 nm missed the measured one by 4 percentage points in the median, but by 19 to 28 in copper, TiN and AuAl₂, and in an earlier test by 38 in VN."}, "notes": ["The spectrum is that of independent particles, without local fields or spin–orbit coupling. The free electrons' damping isn't calculated, but taken as 0.1 eV. The transitions between bands are smeared by 0.1 eV, and their lifetimes, which would smooth peaks and dips, are left out.", "A reflectance is a flat surface's at normal incidence, and the colour is that of its mirror reflection in daylight. They and ε are means over polarisations. The film is free-standing and has that mean ε, and the sunlight is AM1.5G. The sphere is far smaller than the wavelength, and a value for a range is a mean over photon energy.", "The lowest plasmon is taken as the first energy at which ε₁ rises through zero with an ε₂ under 2, or under 5 if that zero is sharp."], "values": {"unscreened_plasma_energy_of_free_electrons_eV": 3.05, "polarisation_of_plasmon_and_onset": "none, as they are those of the mean ε", "lowest_plasmon_eV": null, "interband_onset_eV": null, "reflectance_percent": {"450 nm": 50, "550 nm": 54, "633 nm": 56, "650 nm": 56}, "permittivity_at_633_nm": {"ε1": 5.6, "ε2": 25}, "interband_ε2": {"0.5 eV": 97, "0.75 eV": 56, "1 eV": 37, "1.25 eV": 30, "1.5 eV": 27, "2 eV": 25, "3 eV": 19, "5 eV": 15}, "colour_CIELAB": {"L*": 78, "a*": 2, "b*": 4, "C*": 4}, "sunlight_absorbed_by_an_opaque_piece_percent": 43, "daylight_through_a_10_nm_film_percent": 20, "width_of_hyperbolic_range_eV": 0.0, "absorption_of_a_small_sphere_in_water_um2_per_um3": {"400 to 700 nm": 11, "700 to 1350 nm": 4.5}, "mean_interband_ε2_from_800_to_2500_nm": 44}, "structure": {"cell": {"a": 5.899, "c": 6.864}, "sites": [["Nb", "8h", 0.1643, 0.3137, 0], ["Os", "4e", 0, 0, 0.2798], ["B", "8g", 0.114, 0.614, 0.25]], "relaxed_in": "r²SCAN", "starting_structure": "a calculated one from the Materials Project"}, "ground_state": {"method": "r²SCAN", "program": "dft", "energy_above_hull_meV_per_atom": 24, "magnetic_order": "none"}, "notes_on_the_results": {"notes": ["The free electrons' plasma energy is 3.05 eV (3.0 across c and 3.1 along c). The mean ε₁ first rises through zero at 1.13 eV, but with an ε₂ of 32 that is too damped to count as a plasmon. The mean ε has no plasmon up to 24 eV.", "The mean ε₂ of the transitions between bands is already over 1 at 0.3 eV, the lowest energy that is looked at, so no onset is given.", "At 633 nm, by axis, ε is 11 + 25i across c and −4.7 + 24i along c. Depending on the polarisation, it reflects 53% across c and 61% along c, a contrast of 8 points.", "The absorption of a small sphere of it in water has no strong, clear peak between 0.5 and 5 eV, but rises to 35 μm² per μm³ by 5 eV. The sphere's plasmon needs ε₁ near −3.5 and a small ε₂.", "From 3.87 eV to 4.91 eV, ε₁ is negative for one polarisation and positive for another, and that is the widest of several such stretches. But to count as hyperbolic it has to be larger in size than ε₂ in both, and no such range is 0.05 eV wide. Within that stretch it comes nearest at 4.73 eV, where ε is −1.7 + 16i across c and 1.8 + 16i along c."]}, "run_times": {"this_property": ["r²SCAN single point with independent-particle optics (20 atoms, 256 k-points, 137 empty bands): 29 min on 4 vCPUs (AMD EPYC)."]}}